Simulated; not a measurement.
{"formula": "AgIBr", "space_group": "P-1", "property": "band gap under pressure", "method": {"name": "r²SCAN+rVV10, from cells of slightly less and more volume with the shape and atoms relaxed, at 0 K", "program": "dft", "known_error": "In our tests of r²SCAN on nine mostly stiff crystals without moments, the gap's dE/d ln V was on average 1.0 eV from the measured one and its dE/dP 7 meV per GPa, though a soft crystal's error per GPa can be many times that."}, "notes": ["The slopes leave out spin–orbit coupling, which can change them."], "caution": "The crystal's structure or ground state is in some doubt; see the notes after the results.", "values": {"gap_slope_with_pressure_meV_per_GPa": null, "gap_slope_with_log_volume_eV": null, "least_direct_gap_slope_with_log_volume_eV": null, "hydrostatic_bulk_modulus_GPa": null}, "structure": {"cell": {"a": 4.177, "b": 5.679, "c": 8.821, "alpha": 113.54, "beta": 99.59, "gamma": 100.65}, "sites": [["Ag", "2i", 0.2438, 0.2283, 0.4092], ["I", "2i", 0.4061, 0.8905, 0.1069], ["Br", "2i", 0.1344, 0.6603, 0.3577]], "relaxed_in": "r²SCAN+rVV10", "starting_structure": "a calculated one from the Open Quantum Materials Database"}, "ground_state": {"method": "r²SCAN+rVV10", "program": "dft", "energy_above_hull_meV_per_atom": 35, "band_gap_eV": 0.93, "band_gap_with_spin_orbit_eV": 0.9, "magnetic_order": "none"}, "notes_on_the_results": {"notes": ["Under pressure the cell shears or folds, by up to 5.6%, so no slope is given.", "The remaining notes are on the crystal's structure and ground state.", "The crystal's relaxation moved far from the starting structure.", "The crystal's strongest bonds, judged by their lengths, formed layers before its relaxation, and now form a three-dimensional network.", "At its size, the gap in r²SCAN+rVV10 is typically 20 to 40% too narrow, by our tests, and can be under half the real one."]}, "run_times": {"this_property": ["r²SCAN+rVV10 relaxation in a fixed cell, 9 runs (6 atoms, 216 k-points): from 11 s (1 step) to 81 s (11 steps) on 16 vCPUs (Intel Xeon), summing to 4.6 min."]}}